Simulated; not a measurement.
{"formula": "Rb2GaPuCl6", "space_group": "P2_1/c", "property": "orbital make-up of the electronic states", "method": {"name": "r²SCAN+U (U = 1 eV on Pu), with Löwdin's projections of the states", "program": "dft", "known_error": "We haven't tested it with a U on an f shell, and without a U another choice of orbitals often changes a share by 10 to 60% of itself, and typically moves a centre by 0.1 eV, or by 0.3 for an early metal's d and 0.7 for a metal's p."}, "notes": ["The DFT code projects the states on free atoms' orbitals, made orthogonal by Löwdin's method, and our own script averages over energy, so counts and shares are approximate.", "A shell's centre is the mean energy of the middle 80% of its filled states, over all its element's atoms, and its marks are the means around their 10% and 90% points. Its count includes its share of the bonds, so a formally empty shell has one too.", "Energies are from the valence-band top, and states are counted down to −12 eV, or −17 for Rb 4p, Ga 4s, Ga 4p, Pu 6d and Cl 3p. A shell may have gaps between its marks, so its centre is a mean and needn't be a level. Weight in a distant band can pull a mark far out, and the centre too.", "The U lowers the filled states of the shell that it acts on and raises the empty ones, so these figures depend on its size.", "In reality the 5f states of Pu are much changed by spin–orbit coupling and by correlation, which are left out, so their figures are only a rough guide.", "The shares of the highest filled and the lowest empty state are means over any states that are degenerate with them. Those within 0.3 eV can differ, since a flatter band nearby can outweigh that state.", "The rest of the states lies in shells that aren't named, such as most elements' outer s, or in no orbital, as between the atoms. Most metals' empty p shells aren't projected on, so their neighbours' counts and shares take in part of that weight.", "The d shell of Pu is wide enough to take in part of the neighbours' states, so its weight in the filled states can be too high.", "These states are calculated without spin–orbit coupling, which would split Rb 4p.", "The remaining notes are on the crystal's structure and ground state.", "With spin–orbit coupling a gap in r²SCAN+U is usually too narrow, so it needn't be nearer the real one than the gap without.", "r²SCAN+U can choose the wrong magnetic order, or give one to a crystal that really has none."], "caution": "The crystal's structure or ground state is in some doubt; see the notes after the results.", "values": {"filled_shells": {"Rb 4p": {"electrons_per_atom": 6.0, "centre_eV": -10.14, "lower_mark_eV": -10.2, "upper_mark_eV": -10.1}, "Ga 4s": {"electrons_per_atom": 1.9, "centre_eV": -2.96, "lower_mark_eV": -5.0, "upper_mark_eV": -0.6}, "Ga 4p": {"electrons_per_atom": 0.8, "centre_eV": null, "lower_mark_eV": null, "upper_mark_eV": -2.6}, "Pu 6d": {"electrons_per_atom": 1.8, "centre_eV": null, "lower_mark_eV": null, "upper_mark_eV": -2.6}, "Pu 5f": {"electrons_per_atom": 5.2, "centre_eV": -0.54, "lower_mark_eV": -2.3, "upper_mark_eV": 0.0}, "Cl 3p": {"electrons_per_atom": 5.5, "centre_eV": -2.7, "lower_mark_eV": -3.7, "upper_mark_eV": -2.0}}, "shares_within_0.3_eV_of_the_valence_band_top_percent": {"Pu 5f": 89, "Cl 3p": 8, "Ga 4s": 2, "the rest": 1}, "shares_within_0.3_eV_of_the_conduction_band_bottom_percent": {"Pu 5f": 92, "Cl 3p": 6, "Ga 4p": 1, "the rest": 2}, "shares_of_the_highest_filled_state_percent": {"Pu 5f": 51, "Cl 3p": 31, "Ga 4s": 17, "the rest": 1}, "shares_of_the_lowest_empty_state_percent": {"Pu 5f": 92, "Cl 3p": 3, "Ga 4p": 3, "the rest": 2}, "other_spins_edge_below_the_valence_band_top_eV": 0.51, "other_spins_edge_above_the_conduction_band_bottom_eV": 1.63, "top_and_bottom_have_opposite_spins": false}, "structure": {"cell": {"a": 7.518, "b": 8.045, "c": 13.033, "beta": 123.79}, "sites": [["Rb", "4e", 0.2212, 0.0749, 0.7484], ["Ga", "2a", 0, 0, 0], ["Pu", "2d", 0.5, 0, 0.5], ["Cl", "4e", 0.1572, 0.1841, 0.4523], ["Cl", "4e", 0.2654, 0.7123, 0.4462], ["Cl", "4e", 0.3634, 0.0325, 0.2593]], "relaxed_in": "r²SCAN+U (U = 1 eV on Pu)", "starting_structure": "a calculated one from the Alexandria database"}, "ground_state": {"method": "r²SCAN+U", "program": "dft", "energy_above_hull_meV_per_atom": 77, "magnetic_order": "ferromagnetic", "kind_of_order_is_decided_in_this_method": false}, "notes_on_the_results": {"notes": ["Part of Ga 4p lies far down, among the s bands, which pull its lower mark down to −14.8 eV, and can pull its centre too, which comes out at −5.16 eV, so neither is given as a value.", "Part of Pu 6d lies far down, among the s bands, which pull its lower mark down to −15.0 eV, and can pull its centre too, which comes out at −5.78 eV, so neither is given as a value.", "The highest energy at which Rb 4p holds most of the states is −10.08 eV, and the next band begins 4.90 eV above that.", "The remaining notes are on the crystal's structure and ground state.", "The ground state's moments on plutonium are the spins alone, without the orbital moments that spin–orbit coupling brings. The real moments on plutonium, and their order, may be quite different, or they may vanish.", "The magnetic order is undecided, since the lowest states are too close to rank with confidence. The spins lie 7.5 Å or more apart and hardly couple, so they would be paramagnetic at all but the lowest temperatures.", "The electrons with a U may settle in several states, and this is the lowest that a search found in this cell."]}, "run_times": {"this_property": ["r²SCAN+U single point with density of states (20 atoms, 36 k-points, 280-point k-mesh for the density of states, spin-polarised): 3.4 min on 16 vCPUs (Intel Xeon)."]}}